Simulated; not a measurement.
{"formula": "La3Mg2", "space_group": "I4/mmm", "property": "orbital make-up of the electronic states", "method": {"name": "r²SCAN, with Löwdin's projections of the states", "program": "our DFT code", "known_error": "In our tests on 61 crystals, our DFT code and VASP agreed within 0.05 eV on a centre and 1 point on a share nine times in ten, but another choice of orbitals often changes a share by 10 to 60% of itself, and typically moves a centre by 0.1 eV, or by 0.3 for an early metal's d and 0.7 for a metal's p."}, "notes": ["Our DFT code projects the states on free atoms' orbitals, made orthogonal by Löwdin's method, and our own script averages over energy, so counts and shares are approximate.", "A shell's centre is the mean energy of the middle 80% of its filled states, over all its element's atoms, and its marks are the means around their 10% and 90% points. Its count includes its share of the bonds, so a formally empty shell has one too.", "Energies are from the Fermi level, and states are counted down to −12 eV, or −17 for La 5d. A shell may have gaps between its marks, so its centre is a mean and needn't be a level. Weight in a distant band can pull a mark far out, and the centre too.", "Densities of states are of both spins, and are converged to about 5%, except beside narrow peaks and in dips. Those at the Fermi level are averaged over about 0.1 eV, so beside a steep edge they take in its tail.", "The rest of the states lies in shells that aren't named, such as most elements' outer s, or in no orbital, as between the atoms. Most metals' empty p shells aren't projected on, so their neighbours' counts and shares take in part of that weight.", "The d shell of La is wide enough to take in part of the neighbours' states, so its weight in the filled states and at the Fermi level can be too high.", "The f shell of La is empty in the free atom, so its count is mixed in from other states, and its weight in the filled states and at the Fermi level depends much on the projection."], "caution": "The crystal's structure or ground state is in some doubt; see the notes after the results.", "structure": {"cell": {"a": 4.004, "c": 20.6}, "sites": [["La", "2a", 0, 0, 0], ["La", "4e", 0, 0, 0.1889], ["Mg", "4e", 0, 0, 0.4048]], "relaxed_in": "r²SCAN", "starting_structure": "a calculated one from the Alexandria database"}, "values": {"filled_shells": {"La 5d": {"electrons_per_atom": 2.6, "centre_eV": -1.03, "lower_mark_eV": -2.6, "upper_mark_eV": -0.2}, "La 4f": {"electrons_per_atom": 0.1, "centre_eV": -0.61, "lower_mark_eV": -1.6, "upper_mark_eV": -0.1}}, "states_at_the_fermi_level_per_eV_per_atom": 0.93, "mean_states_per_eV_per_atom_in_ranges_from_the_fermi_level": {"−1.5 to 0 eV": 1.07, "−0.3 to 0 eV": 0.97, "0 to 0.3 eV": 1.07, "0 to 1.5 eV": 1.32}, "shares_at_the_fermi_level_percent": {"La 5d": 75, "La 4f": 8, "the rest": 18}, "states_at_the_fermi_level_per_eV_per_atom_of_its_element": {"La 5d": 1.16, "La 4f": 0.12}}, "ground_state": {"method": "r²SCAN", "program": "our DFT code", "energy_above_hull_meV_per_atom": 11, "magnetic_order": "antiferromagnetic", "kind_of_order_is_decided_in_this_method": false}, "notes_on_the_results": {"notes": ["Within 1.5 eV of the Fermi level the density of states, per eV and atom and averaged over about 0.1 eV, is highest (2.37) at the upper end of that range. Within 1.5 eV of the Fermi level it is lowest (0.57) at the lower end of that range.", "The remaining notes are on the crystal's structure and ground state.", "The magnetic order is undecided, since the lowest states are too close to rank with confidence. DFT often gives a metal weak moments that the real one lacks, so this one's may not be real."]}, "run_times": {"this_property": ["Our DFT code, r²SCAN single point with density of states (10 atoms, 243 k-points, 1,024-point k-mesh for the density of states, spin-polarised): 41 s on 16 vCPUs (AMD EPYC)."]}}